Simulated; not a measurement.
{"formula": "CeMnSi2", "space_group": "Cmcm", "property": "phonon-limited electrical resistivity", "method": {"name": "An attempt at harmonic phonons and their coupling to each spin's electrons by linear response in PBEsol, without spin–orbit coupling, and then at the Boltzmann equation with the spins held as they came out, whose result our own script scales to the converged plasma energies", "program": "dft"}, "notes": ["Magnons and disorder of the spins are left out. They add to the resistivity and mix the two spins' currents, the more so the nearer the ordering temperature is, which isn't calculated here. PBEsol treats the f electrons of Ce as ordinary band electrons, which is wrong where they are nearly localised. Spin–orbit coupling, which mixes the spins, is left out too, and may matter with Ce.", "These numbers are for spins that are held in order, which can itself make directions differ. If the real crystal orders only below 300 K, or not at all, then at 300 K its current isn't polarised, and any disordered moments may scatter more than the phonons do.", "It's in PBEsol since we don't run r²SCAN's linear response on magnets.", "The remaining notes are on the crystal's structure and ground state.", "r²SCAN leaves the 4f electron of trivalent Ce at the Fermi level, which can make an insulator a metal. A partly filled 4f shell has several states in r²SCAN, and a calculation can end in one that is up to 0.1 eV per atom above the lowest.", "r²SCAN can give a metal moments that are too large, or that the real one lacks, and can choose the wrong order."], "caution": "Some of these results are doubtful; see the notes after them.", "values": {"resistivity_300K_microohm_cm": null}, "structure": {"cell": {"a": 4.15, "b": 17.548, "c": 4.099}, "sites": [["Ce", "4c", 0, 0.0989, 0.25], ["Mn", "4c", 0, 0.7503, 0.25], ["Si", "4c", 0, 0.329, 0.25], ["Si", "4c", 0, 0.4668, 0.25]], "relaxed_in": "r²SCAN", "starting_structure": "a measured one from the Crystallography Open Database"}, "measured": ["The measured Curie temperature of its Mn atoms is 398 K, by magnetic measurements, on a polycrystal (quoted by Malaman et al., Journal of Magnetism and Magnetic Materials, 1990)."], "ground_state": {"method": "r²SCAN", "program": "dft", "energy_above_hull_meV_per_atom": 0, "magnetic_order": "antiferromagnetic"}, "notes_on_the_results": {"notes": ["Those differ slightly, which adds to the error of any difference between the runs, and can by itself fail a check.", "No value is given. PBEsol loses or turns 100% of its moments, so the response would be of another state than the ground state's. Either state may be the real one.", "The run's numbers follow all the same. They may be far off.", "The DFT code relaxed the crystal again in PBEsol, starting from the ground state's magnetic order, where its volume is 10.0% smaller and its atoms move by up to 0.13 Å. The moments within its atoms' spheres are 60% below the ground state's, and its net moment is 1.42 μB per formula unit, against the ground state's 0.00. Linear response gave its harmonic phonons and their coupling to each spin's electrons, on a mesh that stands for a supercell 12 Å wide.", "With the spins held as they came out, the Boltzmann equation gives a perfect crystal 51.4 μΩ cm from phonons at 300 K, as the inverse of its mean conductivity. It is 86.3 along a, 41.7 along b and 43.7 along c. The mean free path, weighted by the current, is 5.58 nm.", "Carriers, in PBEsol: those of one spin have a plasma energy of 1.70 eV and 0.32 states per eV per atom, with λ = 0.18 and λ_tr = 0.17. Those of the other have a plasma energy of 1.63 eV and 1.05 states per eV per atom, with λ = 0.59 and λ_tr = 0.63. λ_tr counts each collision by how much it turns the current.", "By Ziman's formula, each spin's conductivity goes as its plasma energy squared over λ_tr. If only phonons scatter, and no collision flips a spin, the current's spin polarisation is then 61% in size in the mean over directions, and up to 71% along the best one. It has no sign, since neither spin is clearly the majority.", "By Drude's formula, the resistivity is scaled from the plasma energies on the Fermi surface's mesh to the converged ones. On half as many points along each axis of that mesh, it differs by up to 5%. For any spin that carries much of the current, the full mesh's density of states is within 3% of the converged one. The phonons' own mesh wasn't refined. The phonons were calculated directly at none of the wavevectors that would double the primitive cell, so an instability there could be missed."], "on_the_method": {"known_error": "It leaves out magnons and disorder of the spins, and in our tests it gave 0.24 to 0.79 times the measured resistivities of seven magnets that are ordered at 300 K, and Fe's current a polarisation of 21%, against 77% measured in a film (arXiv:2412.20531), but no crystal in those tests has f electrons among its bands. Those runs had passed the checks that this one failed."}}, "run_times": {"this_property": ["PBEsol single point, 2 runs (8 atoms): 9 s (64 k-points, spin-polarised) and 13 s (630 k-points) on 4 vCPUs (AMD EPYC).", "PBEsol relaxation (8 atoms, 270 k-points, spin-polarised, 13 steps): 2.5 min on 16 vCPUs (AMD EPYC).", "PBEsol relaxation (8 atoms, 270 k-points, 2 steps): 9 s on 4 vCPUs (AMD EPYC).", "PBEsol relaxation (8 atoms, 630 k-points, spin-polarised, 7 steps): 17 s on 16 vCPUs (AMD EPYC).", "PBEsol single point (8 atoms, 630 k-points, spin-polarised): 3.7 min on 4 vCPUs (AMD EPYC).", "PBEsol single point (8 atoms, 630 k-points, spin-polarised): 2.6 min on 16 vCPUs (AMD EPYC).", "PBEsol DFPT electron–phonon coupling with its ground state and Boltzmann resistivity (8 atoms, 405 k-points, 15-point q-mesh, 7,680-point fine k- and q-mesh, spin-polarised): 77 min on 60 vCPUs (Intel Xeon).", "Together these used 79 vCPU-hours."]}}